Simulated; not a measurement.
{"material": "Pd(111) on CaF₂(110) (fluorite structure)", "family": "metal films on oxides and halides", "design": {"metal": "Pd(111)", "substrate": "CaF2(110)"}, "interface": "Pd(111) on CaF₂(110) (fluorite structure)", "metal_structure": "fcc", "model": "A clean film on a clean face, at 0 K. It is strained to a common cell with at least six of its atoms to a layer, and never to a smaller one or a multiple of that, even where the two lattices match, so it usually meets the face at many different sites. The work of adhesion is the work to part them, or twice the metal's surface energy if that is less. The contact angle follows from it by the Young–Dupré equation.", "method": "r²SCAN+rVV10 with PAW at 450 eV, in the DFT code. The learned potential PET-MAD searched for the face's reconstruction and the film's placing, and DFT relaxed the lowest that it found, with the ceramic's lower half held and the film's outer layers rigid. There is no dipole correction. Each material's crystal and surface energy, and an insulator's band edges, were calculated once beforehand, and aren't among this design's timed runs.", "check_against_measurements": {"summary": "The work of adhesion was compared with published wetting, mostly read at second hand (Harding 1970, Ogino 1973, Li 1992, Gladkikh 2015, and others). Nearly all is of liquid drops, whose works were divided by 0.78, the median ratio of the liquids' measured tensions to the calculated surface energies. On 46 pairs, changes were 0.73 J/m² off, against 0.84 for predicting none, but changes of substrate alone were no better than predicting none, and Fe, Co and Ni on silica came out about 1 J/m² too low. So the least change is supported only for a change of metal. A single contact angle, fitted to all pairs, does better, at 0.60. Pairs that reacted in the laboratory were left out, though some are allowed here, such as Ti on MgO. The angle was not scored, and the height and the barrier are unchecked. Three pairs that were found later, on Y₂O₃ and BaTiO₃, were missed by 0.4 to 0.6 J/m², and leave those figures nearly as they are. Only 16 of the listed crystals were compared, so the rest are unchecked, as are films of Sb, Bi and compounds.", "properties": {"work of adhesion": {"bar": "missed, with an error in a change of 0.73 J/m² where at most 0.45 was allowed, and 73% of signs right where 80% were needed", "least_change_taken_as_resolved": "0.8 J/m²"}}, "failed": {"a work of adhesion's change between two substrates": "an error in a change of 0.68 J/m², against a bar of 0.45 and 0.60 for predicting no change"}}, "work_of_adhesion_J_per_m2": 0.62, "work_to_part_J_per_m2": 0.62, "work_to_part_before_sides_relax_J_per_m2": 0.66, "work_to_part_by_PET_MAD_J_per_m2": 0.39, "contact_angle_degrees": 132, "metal_surface_energy_J_per_m2": 1.89, "ceramic_surface_energy_mean_of_both_faces_J_per_m2": 0.86, "first_layer_above_highest_ceramic_atom_angstrom": 2.58, "first_layer_to_nearest_ceramic_atom": {"Pd–F": {"least_angstrom": 2.56, "mean_angstrom": 2.92}, "Pd–Ca": {"least_angstrom": 2.93, "mean_angstrom": 3.34}}, "area_angstrom2": 103.7, "film_principal_strains": [0.0044, -0.0159], "angle_as_laid_between_film_shortest_in_plane_bond_and_face_shortest_repeat_degrees": 29.5, "k_mesh": [5, 2, 1], "electron_barrier_with_HSE06_edges_eV": 5.21, "ceramic_HSE06_gap_on_its_mesh_eV": 9.53, "barrier_range_over_the_middle_atoms_eV": 0.21, "barrier_definition": "The bulk's HSE06 conduction edge, lined up on the electrostatic potential at the slab's middle atoms, less the slab's r²SCAN+rVV10 Fermi level. The range is the span of those atoms' line-ups. That span is between single sites of a thin, relaxed slab, and isn't the mean's error. In 101 test designs the innermost atoms alone moved the mean by at most about 0.25 eV.", "bulk_HSE06_and_r2SCAN_edges_seconds_on_16_CPUs": 4, "structure_relaxed_by_PET_MAD": {"cell_angstrom": [[0.0, 5.416, 0.0], [-19.149, 0.0, 0.0], [0.0, 0.0, 28.131]], "elements": ["F", "F", "F", "F", "F", "F", "F", "F", "F", "F", "Ca", "Ca", "Ca", "Ca", "Ca", "F", "F", "F", "F", "F", "F", "F", "F", "F", "F", "Ca", "Ca", "Ca", "Ca", "Ca", "F", "F", "F", "F", "F", "F", "F", "F", "F", "F", "Ca", "Ca", "Ca", "Ca", "Ca", "F", "F", "F", "F", "F", "F", "F", "F", "F", "F", "Ca", "Ca", "Ca", "Ca", "Ca", "F", "F", "F", "F", "F", "F", "F", "F", "F", "F", "Ca", "Ca", "Ca", "Ca", "Ca", "Pd", "Pd", "Pd", "Pd", "Pd", "Pd", "Pd", "Pd", "Pd", "Pd", "Pd", "Pd", "Pd", "Pd", "Pd", "Pd", "Pd", "Pd", "Pd", "Pd", "Pd", "Pd", "Pd", "Pd", "Pd", "Pd", "Pd", "Pd", "Pd", "Pd", "Pd", "Pd", "Pd", "Pd", "Pd", "Pd", "Pd", "Pd", "Pd", "Pd", "Pd", "Pd", "Pd", "Pd", "Pd", "Pd", "Pd", "Pd", "Pd", "Pd", "Pd", "Pd", "Pd", "Pd", "Pd", "Pd", "Pd", "Pd", "Pd", "Pd", "Pd", "Pd", "Pd", "Pd"], "positions_angstrom": [[-13.404, 4.127, 5.501], [-9.575, 4.127, 5.501], [-5.745, 4.127, 5.501], [-1.915, 4.127, 5.501], [-17.234, 4.127, 5.501], [-13.404, 1.294, 5.5], [-9.575, 1.294, 5.5], [-5.745, 1.294, 5.5], [-1.915, 1.294, 5.5], [-17.234, 1.294, 5.5], [-15.319, 0.002, 5.657], [-11.49, 0.002, 5.657], [-7.66, 0.002, 5.657], [-3.83, 0.002, 5.657], [-0.0, 0.002, 5.657], [-15.319, 1.362, 7.443], [-11.49, 1.362, 7.443], [-7.66, 1.362, 7.443], [-3.83, 1.362, 7.443], [-0.0, 1.362, 7.443], [-15.319, 4.058, 7.443], [-11.49, 4.058, 7.443], [-7.66, 4.058, 7.443], [-3.83, 4.058, 7.443], [-0.0, 4.058, 7.443], [-13.404, 2.71, 7.361], [-9.574, 2.71, 7.361], [-5.745, 2.71, 7.361], [-1.915, 2.71, 7.361], [-17.234, 2.71, 7.361], [-13.404, 4.062, 9.341], [-9.574, 4.062, 9.341], [-5.745, 4.062, 9.341], [-1.915, 4.062, 9.341], [-17.234, 4.062, 9.341], [-13.404, 1.354, 9.341], [-9.574, 1.354, 9.341], [-5.745, 1.354, 9.341], [-1.915, 1.354, 9.341], [-17.234, 1.354, 9.341], [-15.319, 0.0, 9.342], [-11.489, 0.0, 9.342], [-7.66, 0.0, 9.342], [-3.83, 0.0, 9.342], [0.0, 0.0, 9.342], [-15.313, 1.318, 11.294], [-11.503, 1.335, 11.267], [-7.638, 1.389, 11.263], [-3.835, 1.407, 11.279], [-0.01, 1.367, 11.256], [-15.317, 4.013, 11.287], [-11.511, 4.021, 11.258], [-7.65, 4.078, 11.268], [-3.841, 4.1, 11.284], [0.016, 4.053, 11.257], [-13.405, 2.663, 11.324], [-9.574, 2.705, 11.311], [-5.746, 2.754, 11.322], [-1.914, 2.742, 11.317], [-17.239, 2.678, 11.32], [-13.379, 3.97, 13.327], [-9.545, 4.084, 13.216], [-5.74, 4.219, 13.288], [-1.927, 4.174, 13.218], [-17.289, 4.008, 13.307], [-13.401, 1.199, 13.296], [-9.607, 1.317, 13.215], [-5.764, 1.448, 13.329], [-1.864, 1.412, 13.291], [-17.23, 1.245, 13.246], [-15.332, -0.071, 13.096], [-11.469, -0.049, 13.058], [-7.679, 0.041, 13.066], [-3.817, 0.076, 13.085], [-0.008, 0.004, 13.056], [-5.936, 4.717, 15.807], [-22.701, 3.374, 15.866], [-10.713, 4.821, 15.915], [-8.348, 3.431, 15.836], [-5.938, 7.432, 15.741], [-22.699, 6.094, 15.961], [-15.52, 4.836, 15.972], [-13.126, 3.522, 15.752], [-10.718, 7.539, 15.816], [-8.349, 6.148, 15.925], [-20.324, 4.74, 15.863], [-17.89, 3.461, 15.748], [-15.518, 7.556, 15.865], [-13.127, 6.235, 15.804], [-20.322, 7.454, 15.767], [-17.887, 6.177, 15.83], [-6.767, 6.113, 18.108], [-23.543, 4.762, 18.15], [-11.577, 6.159, 18.116], [-9.168, 4.778, 18.167], [-6.787, 3.398, 18.086], [-23.554, 7.484, 18.138], [-16.361, 6.179, 18.165], [-13.944, 4.819, 18.135], [-11.588, 3.436, 18.104], [-9.187, 7.497, 18.15], [-21.125, 6.14, 18.152], [-18.743, 4.813, 18.093], [-16.374, 3.455, 18.15], [-13.969, 7.532, 18.111], [-21.147, 3.423, 18.133], [-18.763, 7.531, 18.066], [-7.612, 7.501, 20.384], [-5.218, 6.147, 20.384], [-12.399, 7.501, 20.384], [-10.005, 6.147, 20.384], [-7.612, 4.793, 20.384], [-5.218, 3.439, 20.384], [-17.186, 7.501, 20.384], [-14.792, 6.147, 20.384], [-12.399, 4.793, 20.384], [-10.005, 3.439, 20.384], [-21.973, 7.501, 20.384], [-19.58, 6.147, 20.384], [-17.186, 4.793, 20.384], [-14.792, 3.439, 20.384], [-21.973, 4.793, 20.384], [-19.58, 3.439, 20.384], [-6.016, 4.793, 22.631], [-22.771, 3.439, 22.631], [-10.803, 4.793, 22.631], [-8.41, 3.439, 22.631], [-6.016, 7.501, 22.631], [-22.771, 6.147, 22.631], [-15.59, 4.793, 22.631], [-13.197, 3.439, 22.631], [-10.803, 7.501, 22.631], [-8.41, 6.147, 22.631], [-20.378, 4.793, 22.631], [-17.984, 3.439, 22.631], [-15.59, 7.501, 22.631], [-13.197, 6.147, 22.631], [-20.378, 7.501, 22.631], [-17.984, 6.147, 22.631]]}, "structure_relaxed_by_DFT": {"cell_angstrom": [[0.0, 5.416, 0.0], [-19.149, 0.0, 0.0], [0.0, 0.0, 28.131]], "elements": ["F", "F", "F", "F", "F", "F", "F", "F", "F", "F", "Ca", "Ca", "Ca", "Ca", "Ca", "F", "F", "F", "F", "F", "F", "F", "F", "F", "F", "Ca", "Ca", "Ca", "Ca", "Ca", "F", "F", "F", "F", "F", "F", "F", "F", "F", "F", "Ca", "Ca", "Ca", "Ca", "Ca", "F", "F", "F", "F", "F", "F", "F", "F", "F", "F", "Ca", "Ca", "Ca", "Ca", "Ca", "F", "F", "F", "F", "F", "F", "F", "F", "F", "F", "Ca", "Ca", "Ca", "Ca", "Ca", "Pd", "Pd", "Pd", "Pd", "Pd", "Pd", "Pd", "Pd", "Pd", "Pd", "Pd", "Pd", "Pd", "Pd", "Pd", "Pd", "Pd", "Pd", "Pd", "Pd", "Pd", "Pd", "Pd", "Pd", "Pd", "Pd", "Pd", "Pd", "Pd", "Pd", "Pd", "Pd", "Pd", "Pd", "Pd", "Pd", "Pd", "Pd", "Pd", "Pd", "Pd", "Pd", "Pd", "Pd", "Pd", "Pd", "Pd", "Pd", "Pd", "Pd", "Pd", "Pd", "Pd", "Pd", "Pd", "Pd", "Pd", "Pd", "Pd", "Pd", "Pd", "Pd", "Pd", "Pd"], "positions_angstrom": [[-13.404, 4.127, 5.501], [-9.575, 4.127, 5.501], [-5.745, 4.127, 5.501], [-1.915, 4.127, 5.501], [-17.234, 4.127, 5.501], [-13.404, 1.294, 5.5], [-9.575, 1.294, 5.5], [-5.745, 1.294, 5.5], [-1.915, 1.294, 5.5], [-17.234, 1.294, 5.5], [-15.319, 0.002, 5.657], [-11.49, 0.002, 5.657], [-7.66, 0.002, 5.657], [-3.83, 0.002, 5.657], [-0.0, 0.002, 5.657], [-15.319, 1.362, 7.443], [-11.49, 1.362, 7.443], [-7.66, 1.362, 7.443], [-3.83, 1.362, 7.443], [-0.0, 1.362, 7.443], [-15.319, 4.058, 7.443], [-11.49, 4.058, 7.443], [-7.66, 4.058, 7.443], [-3.83, 4.058, 7.443], [-0.0, 4.058, 7.443], [-13.404, 2.71, 7.361], [-9.574, 2.71, 7.361], [-5.745, 2.71, 7.361], [-1.915, 2.71, 7.361], [-17.234, 2.71, 7.361], [-13.404, 4.062, 9.341], [-9.574, 4.062, 9.341], [-5.745, 4.062, 9.341], [-1.915, 4.062, 9.341], [-17.234, 4.062, 9.341], [-13.404, 1.354, 9.341], [-9.574, 1.354, 9.341], [-5.745, 1.354, 9.341], [-1.915, 1.354, 9.341], [-17.234, 1.354, 9.341], [-15.319, 0.0, 9.342], [-11.489, 0.0, 9.342], [-7.66, 0.0, 9.342], [-3.83, 0.0, 9.342], [0.0, 0.0, 9.342], [-15.31, 1.34, 11.259], [-11.5, 1.352, 11.243], [-7.648, 1.378, 11.237], [-3.837, 1.38, 11.25], [-0.006, 1.362, 11.233], [-15.316, 4.038, 11.255], [-11.503, 4.047, 11.238], [-7.647, 4.073, 11.247], [-3.844, 4.078, 11.256], [0.01, 4.053, 11.232], [-13.404, 2.689, 11.302], [-9.574, 2.713, 11.297], [-5.745, 2.731, 11.3], [-1.914, 2.726, 11.3], [-17.237, 2.69, 11.303], [-13.385, 4.01, 13.239], [-9.554, 4.111, 13.152], [-5.747, 4.212, 13.224], [-1.923, 4.153, 13.147], [-17.269, 4.042, 13.211], [-13.401, 1.22, 13.214], [-9.597, 1.324, 13.155], [-5.759, 1.422, 13.238], [-1.884, 1.366, 13.195], [-17.233, 1.256, 13.162], [-15.329, -0.045, 13.067], [-11.472, -0.024, 13.046], [-7.677, 0.039, 13.049], [-3.815, 0.048, 13.062], [-0.006, -0.002, 13.036], [-5.942, 4.741, 15.792], [-22.702, 3.406, 15.834], [-10.727, 4.793, 15.885], [-8.354, 3.426, 15.812], [-5.94, 7.452, 15.722], [-22.702, 6.124, 15.92], [-15.53, 4.808, 15.931], [-13.135, 3.475, 15.73], [-10.729, 7.508, 15.794], [-8.355, 6.14, 15.896], [-20.322, 4.768, 15.853], [-17.903, 3.453, 15.745], [-15.53, 7.524, 15.837], [-13.137, 6.186, 15.796], [-20.322, 7.478, 15.765], [-17.904, 6.167, 15.823], [-6.765, 6.131, 18.076], [-23.544, 4.774, 18.108], [-11.574, 6.153, 18.086], [-9.168, 4.78, 18.127], [-6.786, 3.413, 18.06], [-23.56, 7.497, 18.099], [-16.361, 6.165, 18.124], [-13.941, 4.803, 18.098], [-11.588, 3.43, 18.077], [-9.19, 7.501, 18.114], [-21.127, 6.145, 18.117], [-18.741, 4.798, 18.073], [-16.377, 3.44, 18.114], [-13.965, 7.519, 18.079], [-21.149, 3.426, 18.103], [-18.761, 7.517, 18.056], [-7.61, 7.501, 20.344], [-5.216, 6.147, 20.344], [-12.397, 7.501, 20.344], [-10.003, 6.147, 20.344], [-7.61, 4.793, 20.344], [-5.216, 3.439, 20.344], [-17.184, 7.501, 20.344], [-14.79, 6.147, 20.344], [-12.397, 4.793, 20.344], [-10.003, 3.439, 20.344], [-21.971, 7.501, 20.344], [-19.578, 6.147, 20.344], [-17.184, 4.793, 20.344], [-14.79, 3.439, 20.344], [-21.971, 4.793, 20.344], [-19.578, 3.439, 20.344], [-6.014, 4.793, 22.591], [-22.769, 3.439, 22.591], [-10.801, 4.793, 22.591], [-8.407, 3.439, 22.591], [-6.014, 7.501, 22.591], [-22.769, 6.147, 22.591], [-15.588, 4.793, 22.591], [-13.194, 3.439, 22.591], [-10.801, 7.501, 22.591], [-8.407, 6.147, 22.591], [-20.375, 4.793, 22.591], [-17.982, 3.439, 22.591], [-15.588, 7.501, 22.591], [-13.194, 6.147, 22.591], [-20.375, 7.501, 22.591], [-17.982, 6.147, 22.591]]}, "run_times": ["search of a film's placings with PET-MAD (139 atoms): 56 s on 16 vCPUs (Intel Xeon).", "r²SCAN+rVV10 relaxation of a slab, 5 runs (64 to 139 atoms): 35 to 535 s each on 16 vCPUs (AMD EPYC, Intel Xeon).", "r²SCAN+rVV10 levels of a slab (139 atoms): 401 s on 16 vCPUs (Intel Xeon)."]}